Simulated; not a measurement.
{"formula": "Zr4GeSi3", "space_group": "Pm", "property": "optical response and colour of a metal", "method": {"name": "r²SCAN", "program": "dft", "known_error": "In our tests on 21 metals, its reflectance near 633 nm missed the measured one by 4 percentage points in the median, but by 19 to 28 in copper, TiN and AuAl₂, and in an earlier test by 38 in VN."}, "notes": ["The spectrum is that of independent particles, without local fields or spin–orbit coupling. The free electrons' damping isn't calculated, but taken as 0.1 eV. The transitions between bands are smeared by 0.1 eV, and their lifetimes, which would smooth peaks and dips, are left out.", "A reflectance is a flat surface's at normal incidence, and the colour is that of its mirror reflection in daylight. They and ε are means over polarisations. The film is free-standing and has that mean ε, and the sunlight is AM1.5G. The sphere is far smaller than the wavelength, and a value for a range is a mean over photon energy.", "The lowest plasmon is taken as the first energy at which ε₁ rises through zero with an ε₂ under 2, or under 5 if that zero is sharp. The strongest peak of energy loss can lie far higher. Over 8 eV ε₁ often grazes zero, so the plasmon can be many eV wide, and another zero could have counted. Its energy hasn't been tested against measurement."], "structure": {"cell": {"a": 5.34, "b": 3.818, "c": 7.038, "beta": 90.06}, "sites": [["Zr", "1a", 0, 0, 0], ["Zr", "1a", 0.2453, 0, 0.5047], ["Zr", "1b", 0.4946, 0.5, 0.8486], ["Zr", "1b", 0.7457, 0.5, 0.3593], ["Ge", "1a", 0.5149, 0, 0.1334], ["Si", "1a", 0.7346, 0, 0.6362], ["Si", "1b", 0.0067, 0.5, 0.7211], ["Si", "1b", 0.2244, 0.5, 0.2244]], "relaxed_in": "r²SCAN", "starting_structure": "a calculated one from the Open Quantum Materials Database"}, "values": {"unscreened_plasma_energy_of_free_electrons_eV": 2.66, "polarisation_of_plasmon_and_onset": "none, as they are those of the mean ε", "lowest_plasmon_eV": 18.0, "interband_onset_eV": null, "reflectance_percent": {"450 nm": 44, "550 nm": 47, "633 nm": 52, "650 nm": 53}, "permittivity_at_633_nm": {"ε1": 0.67, "ε2": 19}, "interband_ε2": {"0.5 eV": 63, "0.75 eV": 50, "1 eV": 37, "1.25 eV": 31, "1.5 eV": 26, "2 eV": 18, "3 eV": 14, "5 eV": 11}, "colour_CIELAB": {"L*": 74, "a*": 3, "b*": 4, "C*": 5}, "sunlight_absorbed_by_an_opaque_piece_percent": 46, "daylight_through_a_10_nm_film_percent": 28, "width_of_hyperbolic_range_eV": 0.0, "absorption_of_a_small_sphere_in_water_um2_per_um3": {"400 to 700 nm": 14, "700 to 1350 nm": 5.0}, "mean_interband_ε2_from_800_to_2500_nm": 40}, "ground_state": {"method": "r²SCAN", "program": "dft", "energy_above_hull_meV_per_atom": 5, "magnetic_order": "none"}, "notes_on_the_results": {"notes": ["The mean ε₁ first rises through zero at 0.37 eV, but with an ε₂ of 82 that is too damped to count as a plasmon. The lowest zero that is sharp, or has little loss, is the plasmon at 18.00 eV.", "The mean ε₂ of the transitions between bands is already over 1 at 0.3 eV, the lowest energy that is looked at, so no onset is given. A clear window, in which it stays under 1 just above the plasmon, is looked for only where the plasmon lies under 5 eV.", "At 633 nm, depending on the polarisation, the reflectance runs from 51 to 54%, a contrast of 3 points.", "The absorption of a small sphere of it in water has no strong, clear peak between 0.5 and 5 eV, but rises to 43 μm² per μm³ by 5 eV. The sphere's plasmon needs ε₁ near −3.5 and a small ε₂.", "From 1.09 eV to 1.95 eV, ε₁ is negative for one polarisation and positive for another, and that is the widest of several such stretches. But to count as hyperbolic it has to be larger in size than ε₂ in both, and no such range is 0.05 eV wide. Within that stretch it comes nearest at 1.56 eV, where ε is −2.0 + 25i along b and 3.1 + 25i at 6° from a."]}, "run_times": {"this_property": ["r²SCAN single point with independent-particle optics (8 atoms, 384 k-points, 63 empty bands, k·p interpolation between the k-points): 63 min on 4 vCPUs (AMD EPYC)."]}}